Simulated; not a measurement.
{"formula": "RhPd5", "space_group": "P4/mmm", "property": "plasma frequency and Fermi velocity", "method": {"name": "r²SCAN", "program": "The DFT code and BoltzTraP2 26.3.1", "known_error": "In our tests on 28 metals, its plasma frequencies missed the measured ones by 13% in the median and were mostly too high, most of all in the magnets Fe and FeSn, at 1.7 and 2.6 times the measured."}, "notes": ["BoltzTraP2 interpolated the bands from 1377 irreducible k-points. The sums over the Fermi surface are at 300 K, without spin–orbit coupling. The plasma frequency is Drude's, unscreened. All electrons are taken to have one mean free path λ, which isn't calculated. Correlations that make electrons heavier are left out.", "These are the figures of the magnetic order that is given, and can change much with that order.", "The remaining notes are on the crystal's structure and ground state.", "r²SCAN can give a metal moments that are too large, or that the real one lacks, and can choose the wrong order."], "caution": "The crystal's structure or ground state is in some doubt; see the notes after the results.", "values": {"plasma_frequency_eV": 6.3, "rms_fermi_velocity_1e5_m_per_s": 4.53, "resistivity_times_mean_free_path_1e-16_ohm_m2": 7.03, "lowest_plasma_frequency_eV": 5.87, "highest_plasma_frequency_eV": 6.5, "resistivity_times_mean_free_path_along_best_axis_1e-16_ohm_m2": 6.36, "resistivity_times_mean_free_path_along_worst_axis_1e-16_ohm_m2": 8.9, "spin_polarisation_of_current_percent": 12}, "structure": {"cell": {"a": 2.745, "c": 11.82}, "sites": [["Rh", "1a", 0, 0, 0], ["Pd", "1d", 0.5, 0.5, 0.5], ["Pd", "2g", 0, 0, 0.3323], ["Pd", "2h", 0.5, 0.5, 0.1628]], "relaxed_in": "r²SCAN", "starting_structure": "a calculated one from the Alexandria database"}, "ground_state": {"method": "r²SCAN", "program": "dft", "energy_above_hull_meV_per_atom": 23, "magnetic_order": "ferromagnetic"}, "notes_on_the_results": {"notes": ["The plasma frequency is 6.50 eV in the ab plane and 5.87 along c, with a root mean square of 6.30.", "The resistivity times λ is 6.36 × 10⁻¹⁶ Ω m² in the ab plane and 8.90 along c, with a harmonic mean of 7.03.", "The mean plasma frequency is 4.72 eV for the majority spin and 4.17 eV for the minority spin, which add in squares. In these sums the two spins have 0.20 and 0.90 states per eV and atom, with root-mean-square velocities of 7.96 and 3.32 × 10⁵ m/s. With one relaxation time, the current's spin polarisation is 12%, in favour of the majority spin.", "The remaining notes are on the crystal's structure and ground state.", "The ground state leaves out spin–orbit coupling, which is strong on Rh, and can change or remove the moments, and with them the order and any gap."]}, "run_times": {"this_property": ["r²SCAN single point with band energies, 9 runs (6 atoms, 1,296 k-points, spin-polarised): from 14 s (bands at 98 k-points) to 22 s (bands at 546 k-points) on 16 vCPUs (AMD EPYC), summing to 2.9 min.", "BoltzTraP2, band interpolation and Boltzmann transport, 4 runs (6 atoms, 29 bands): from 59 s (546 irreducible k-points) to 2.0 min (1,377 irreducible k-points) on 4 vCPUs (AMD EPYC), summing to 5.4 min.", "Together these used 68 vCPU-minutes."]}}